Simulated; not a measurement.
{"formula": "La6Ag2Al", "space_group": "Immm", "property": "Bader charges", "method": {"name": "r²SCAN, with Bader's analysis of the density", "program": "our DFT code", "known_error": "In our tests on over 100 crystals, our DFT code's and VASP's mean charges of an element differed by 0.01 e in the median, and by about 0.3 e at most, in perchlorates, where our DFT code's match a calculation with all the electrons."}, "notes": ["Sites are numbered by element in the order of the structure's list, and are given only where an element's atoms differ by 0.05 e or more.", "A Bader charge is not an oxidation state: in a salt it's usually smaller, and in an alloy it also counts how the atoms share the space.", "Our own script averages the atoms' charges, and gives any maximum of the density on a bond between two like atoms of a non-metal or metalloid to those atoms.", "Electrons between the atoms, as in an electride, count as an atom's unless the density has a maximum there."], "caution": "The crystal's structure or ground state is in some doubt; see the notes after the results.", "values": {"mean_charges_e": {"La": 0.74, "Ag": -1.33, "Al": -1.76}, "charges_of_unlike_sites_e": {"La1": 0.63, "La2": 0.79, "La3": 0.79, "Ag1": -1.27, "Ag2": -1.38, "Al1": -1.86, "Al2": -1.66}, "mean_basin_volumes_Å3": {"La": 31.0, "Ag": 30.4, "Al": 37.7}}, "structure": {"cell": {"a": 10.293, "b": 10.576, "c": 10.444}, "sites": [["La", "8l", 0, 0.3041, 0.2475], ["La", "8m", 0.2287, 0, 0.1728], ["La", "8n", 0.2678, 0.3227, 0], ["Ag", "4g", 0, 0.1374, 0], ["Ag", "4i", 0, 0, 0.3673], ["Al", "2b", 0, 0.5, 0.5], ["Al", "2d", 0.5, 0, 0.5]], "relaxed_in": "r²SCAN", "starting_structure": "a calculated one from the Alexandria database"}, "ground_state": {"method": "r²SCAN", "program": "our DFT code", "energy_above_hull_meV_per_atom": 54, "magnetic_order": "ferromagnetic", "kind_of_order_is_decided_in_this_method": false}, "notes_on_the_results": {"notes": ["The remaining notes are on the crystal's structure and ground state.", "The magnetic order is undecided, since the lowest states are too close to rank with confidence. DFT often gives a metal weak moments that the real one lacks, so this one's may not be real."]}, "run_times": {"this_property": ["Our DFT code, r²SCAN single point with Bader charges (18 atoms, 192 k-points, spin-polarised): 3.1 min on 16 vCPUs (Intel Xeon)."]}}